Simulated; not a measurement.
{"layers_of": "CH", "formula": "CH", "series": "Only the coverage changes.", "face": "TiN(100)", "about": "Part of a network of reactions for the thermal atomic layer deposition of TiN on itself. The slab was cut from the crystal at rev-vdW-DF2's lattice (a = 4.230 Å), and is 6.4 Å thick, with its lowest 50% of atoms held and N and Ti outermost. In rev-vdW-DF2 it had the lowest surface energy of 6 endings with the film's own formula, of 6 low-index faces that aren't polar, each in its smallest cell. In rev-vdW-DF2's tests of this slab with Cl, CO and an adatom, a finer k-mesh than the energies' moved an energy of adsorption by up to 0.03 eV (1.4%), a wider cell (where the site was the same) by 0.010 eV (0.5%), and more held layers by 0.12 eV (6.2%), where the percentages are of those energies' mean size. Its low work function can bring the program's warning of density in the vacuum, but 7.5 Å more vacuum moved the energies of NH₃, NH₂ and Br by under 0.001 eV (0.1% of their binding). Vibrations are taken on a rigid slab, so by the reduced mass the stretch of a bond to one of its N, other than H's, can be a quarter or more too low.", "method": "Plane-wave PAW DFT in our DFT code. rev-vdW-DF2 made the structures and vibrations, from starts that learned potentials proposed, and r²SCAN+rVV10, optB88-vdW and RPBE are single points on those structures. optB88-vdW is close kin to rev-vdW-DF2, so their agreement shows little. RPBE has no dispersion, so it binds large fragments too weakly, to the slab and to each other. A star marks what is adsorbed. Energies are electronic, with no zero-point energy unless they say so. PET-MAD ran with D3 dispersion. The slab is Ti48N48, with its lowest 48 atoms held, in a cell of 1.07 nm² by 22.5 Å, with a dipole correction. Its k-mesh is 2×2 shifted for structures and 3×3 for energies, which are extrapolated from a Gaussian smearing of 0.2 eV. Each energy had a search for lower electronic states. rev-vdW-DF2's also tested for a magnet, and the other methods have spin only where it found one. Each layer is the lowest that was found with every copy whole and touching the slab, and with no atom of the slab over about 1.8 Å from its site. It has to repeat with the cell, so an order that doesn't fit is missed. Copies may not come within bonding distance, of about 1.25 single bonds, except by metal, Si or B atoms, or as bare P. Nothing here tests a layer against breaking up, or against a compound of the film.", "known_errors": ["Against 9 binding energies of H, O and small molecules on Ru, Rh and Ir, derived from measurements, the mean absolute error was 0.33 eV (29% of the mean size) in rev-vdW-DF2, 0.49 (43%) in r²SCAN+rVV10, 0.33 (29%) in optB88-vdW and 0.29 (25%) in RPBE. In rev-vdW-DF2, all of them were too strong. RPBE's error is mostly that of NH₃ and two alkanes, which it binds too weakly or not at all. In rev-vdW-DF2, 7 differences between them of over 0.2 eV (0.61 on average) were 25% off, and 100% had the right sign. So rev-vdW-DF2 missed our pass mark (0.2 eV and 25%, with differences under 50% off and 85% right in sign). Trends between faces are barely tested. No measured case had a halogen, a precursor or a large ligand, or was on Mo or a compound.", "Against the 7 densest layers seen in vacuum on Ru and Rh, the mean absolute error was 0.10 of a layer (17% of the mean size) in rev-vdW-DF2, 0.14 (23%) in r²SCAN+rVV10, 0.10 (17%) in optB88-vdW and 0.08 (14%) in RPBE. Ours end where one more molecule binds by under 30 kT, partly at assumed temperatures, and Cl's and Br's were 56% and 31% too dense in rev-vdW-DF2, though slow sticking may limit the measured ones. Against 2 measured falls of binding with coverage on Ru, the mean absolute error was 0.18 eV (41% of the mean size) in rev-vdW-DF2, 0.15 (34%) in r²SCAN+rVV10, 0.18 (40%) in optB88-vdW and 0.07 (16%) in RPBE. So rev-vdW-DF2 met our pass mark (20% in the layers, and 0.2 eV and 50% in the falls). No measured case was of a large ligand, or on Mo or a compound.", "For 42 random fragments and faces, a search twice as long from another seed differed by 0.010 eV a copy on average over 216 counts (4% of their mean change with coverage), and 0.24 at worst, where no atom of the slab had moved by over 0.8 Å. Where one had, it was 0.037 eV a copy on average over 69 counts (11% of their mean change with coverage), and 0.23 at worst.", "In 54 random cases with no spin in the narrower cells, VASP's r²SCAN+rVV10 gave the changes in a copy's mean energy with coverage within 0.011 eV of this program's on average (2.4% of their mean size), and 0.05 eV at worst."], "search": "At each count the learned potential PET-MAD began 64 to 96 relaxations, of ordered and random arrangements and of changes to the lowest. Another learned potential also ranked the lowest, with short anneals. DFT relaxed up to 4 of each count, and a lower one may exist.", "reaction": "CH4(g) → CH* + 1.5 H2(g)", "how_to_read": "A further copy's energy is the mean for those added since the row before. Structures have z from the clean slab's highest atom. Distances between copies leave out H. Only the last listed copy vibrates, with everything else still, and it needn't be a typical one.", "clean_face_in_rev-vdW-DF2": {"sides_Å": [[10.78, 0.0], [-4.15, 9.96]], "repeats_of_its_smallest_cell": 12, "work_function_eV": 3.17, "highest_atoms_Å": "Ti 2.91 7.05 -2.17; Ti 5.40 5.39 -2.17; Ti 7.89 3.73 -2.17; Ti -1.24 6.22 -2.17; Ti 1.25 4.56 -2.17; Ti 3.74 2.90 -2.17; Ti 6.23 1.24 -2.17; Ti 4.57 9.54 -2.17; Ti -0.40 2.08 -2.17; Ti 2.08 0.42 -2.17; Ti 0.42 8.71 -2.17; Ti 7.06 7.88 -2.17; N 2.50 9.13 -2.15; N 4.99 7.47 -2.14; N 7.48 5.81 -2.15; N -1.65 8.30 -2.14; N 0.84 6.64 -2.14; N 3.33 4.98 -2.15; N 5.82 3.32 -2.14; N 8.31 1.66 -2.14; N -0.82 4.15 -2.15; N 1.67 2.49 -2.15; N 4.16 0.83 -2.15; N 0.01 0.00 -2.14; Ti 2.50 9.13 -0.15; Ti 4.99 7.47 -0.15; Ti 7.48 5.81 -0.15; Ti -1.65 8.30 -0.15; Ti 0.84 6.64 -0.15; Ti 3.33 4.98 -0.15; Ti 5.82 3.32 -0.15; Ti 8.31 1.66 -0.15; Ti -0.82 4.15 -0.15; Ti 1.67 2.49 -0.15; Ti 4.16 0.83 -0.15; Ti 0.01 0.00 -0.15; N 2.91 7.05 0.00; N 5.40 5.39 0.00; N 7.89 3.73 0.00; N -1.23 6.22 0.00; N 1.25 4.56 0.00; N 3.74 2.90 0.00; N 6.23 1.24 0.00; N 4.57 9.54 0.00; N -0.41 2.07 0.00; N 2.08 0.41 0.00; N 0.42 8.71 0.00; N 7.06 7.88 0.00"}, "layers": [{"copies": 1, "per_nm²": 0.9, "each_further_copy_eV": {"rev-vdW-DF2": 2.41, "r²SCAN+rVV10": 2.51, "optB88-vdW": 2.41, "RPBE": 2.87, "range": "0.46 eV, 18% of their mean size (0.10 eV without RPBE)", "signs": "agree"}, "in_rev-vdW-DF2": {"copies_by_their_bonds": {"C to 1 N and 2 Ti": 1}, "bonds_to_the_slab_Å": {"C–N": "1.41", "C–Ti": "2.19"}, "mean_bader_charge_e": -0.28, "work_function_eV": 3.37, "largest_move_of_a_slab_atom_Å": 0.12, "the_last_copy's_wavenumbers_cm-1": "280 341 566 773 1024 2895", "structure_Å": "C 4.05 3.37 1.19; H 3.69 2.83 2.08"}}, {"copies": 4, "per_nm²": 3.7, "each_further_copy_eV": {"rev-vdW-DF2": 2.38, "r²SCAN+rVV10": 2.48, "optB88-vdW": 2.38, "RPBE": 2.86, "range": "0.48 eV, 19% of their mean size (0.10 eV without RPBE)", "signs": "agree"}, "mean_of_all_copies_eV": {"rev-vdW-DF2": 2.38, "r²SCAN+rVV10": 2.48, "optB88-vdW": 2.39, "RPBE": 2.86}, "in_rev-vdW-DF2": {"copies_by_their_bonds": {"C to 1 N and 2 Ti": 2, "C to 1 N and 3 Ti": 2}, "bonds_to_the_slab_Å": {"C–N": "1.41 to 1.42", "C–Ti": "2.07 to 2.54"}, "to_the_nearest_other_copy_Å": "3.35 to 3.47", "mean_bader_charge_e": -0.26, "work_function_eV": 3.69, "largest_move_of_a_slab_atom_Å": 0.25, "the_last_copy_is_bonded": "C to 1 N and 2 Ti", "the_last_copy's_wavenumbers_cm-1": "239 374 552 782 1029 2943", "structure_Å": "C 3.46 2.39 1.22; H 3.81 2.88 2.14; C 6.39 0.77 1.19; H 6.17 1.36 2.10; C -0.34 1.53 1.20; H -0.40 2.15 2.11; C 0.75 4.83 1.18; H 1.31 4.57 2.09"}}, {"copies": 6, "per_nm²": 5.6, "each_further_copy_eV": {"rev-vdW-DF2": 2.4, "r²SCAN+rVV10": 2.48, "optB88-vdW": 2.4, "RPBE": 2.91, "range": "0.51 eV, 20% of their mean size (0.08 eV without RPBE)", "signs": "agree"}, "mean_of_all_copies_eV": {"rev-vdW-DF2": 2.39, "r²SCAN+rVV10": 2.48, "optB88-vdW": 2.39, "RPBE": 2.88}, "in_rev-vdW-DF2": {"copies_by_their_bonds": {"C to 1 N and 2 Ti": 3, "C to 1 N and 3 Ti": 3}, "bonds_to_the_slab_Å": {"C–N": "1.41 to 1.43", "C–Ti": "2.06 to 2.49"}, "to_the_nearest_other_copy_Å": "3.40 to 3.57", "mean_bader_charge_e": -0.28, "work_function_eV": 3.88, "largest_move_of_a_slab_atom_Å": 0.26, "the_last_copy_is_bonded": "C to 1 N and 3 Ti", "the_last_copy's_wavenumbers_cm-1": "213 460 485 767 1047 3006", "structure_Å": "C 3.49 2.40 1.24; H 3.70 2.99 2.15; C 7.74 4.22 1.18; H 7.82 3.61 2.09; C 0.75 4.85 1.23; H 1.30 4.56 2.13; C 6.67 0.82 1.20; H 6.23 1.21 2.13; C -0.35 1.54 1.19; H -0.38 2.16 2.10; C -0.09 8.60 1.20; H 0.51 8.76 2.10"}}, {"copies": 8, "per_nm²": 7.5, "each_further_copy_eV": {"rev-vdW-DF2": 2.44, "r²SCAN+rVV10": 2.52, "optB88-vdW": 2.44, "RPBE": 2.97, "range": "0.53 eV, 20% of their mean size (0.08 eV without RPBE)", "signs": "agree"}, "mean_of_all_copies_eV": {"rev-vdW-DF2": 2.4, "r²SCAN+rVV10": 2.49, "optB88-vdW": 2.4, "RPBE": 2.9}, "in_rev-vdW-DF2": {"copies_by_their_bonds": {"C to 1 N and 3 Ti": 6, "C to 1 N and 2 Ti": 2}, "bonds_to_the_slab_Å": {"C–N": "1.41 to 1.43", "C–Ti": "2.05 to 2.63"}, "to_the_nearest_other_copy_Å": "3.13 to 3.60", "mean_bader_charge_e": -0.28, "work_function_eV": 4.07, "largest_move_of_a_slab_atom_Å": 0.26, "the_last_copy_is_bonded": "C to 1 N and 3 Ti", "the_last_copy's_wavenumbers_cm-1": "203 433 511 757 1044 2994", "structure_Å": "C 3.53 2.38 1.22; H 3.68 3.00 2.11; C 6.72 0.95 1.19; H 6.15 1.18 2.10; C 4.91 5.32 1.17; H 5.52 5.61 2.04; C -0.26 1.59 1.22; H -0.40 2.23 2.10; C 7.84 4.23 1.22; H 7.97 3.60 2.11; C 0.95 4.98 1.22; H 1.26 4.40 2.10; C 7.45 7.92 1.22; H 6.75 7.79 2.05; C 0.02 8.58 1.23; H 0.68 8.81 2.08"}}, {"copies": 10, "per_nm²": 9.3, "each_further_copy_eV": {"rev-vdW-DF2": 2.6, "r²SCAN+rVV10": 2.7, "optB88-vdW": 2.63, "RPBE": 3.19, "range": "0.59 eV, 21% of their mean size (0.10 eV without RPBE)", "signs": "agree"}, "mean_of_all_copies_eV": {"rev-vdW-DF2": 2.44, "r²SCAN+rVV10": 2.53, "optB88-vdW": 2.45, "RPBE": 2.96}, "in_rev-vdW-DF2": {"copies_by_their_bonds": {"C to 1 N and 3 Ti": 9, "C to 1 N and 2 Ti": 1}, "bonds_to_the_slab_Å": {"C–N": "1.41 to 1.43", "C–Ti": "2.02 to 2.64"}, "to_the_nearest_other_copy_Å": "2.96 to 3.17", "mean_bader_charge_e": -0.25, "work_function_eV": 3.9, "largest_move_of_a_slab_atom_Å": 0.28, "the_last_copy_is_bonded": "C to 1 N and 3 Ti", "the_last_copy's_wavenumbers_cm-1": "321 524 626 783 1069 3018", "structure_Å": "C 2.11 -0.08 1.15; H 1.94 0.51 2.06; C -1.11 5.92 1.19; H -1.52 6.59 1.97; C 6.74 1.36 1.20; H 6.14 1.20 2.11; C 1.79 4.63 1.18; H 1.15 4.64 2.07; C 3.81 2.42 1.19; H 3.82 3.05 2.09; C 5.14 9.52 1.17; H 4.50 9.53 2.06; C 5.82 5.02 1.19; H 5.36 5.54 2.05; C -0.39 2.56 1.20; H -0.34 1.90 2.07; C 0.88 8.55 1.21; H 0.24 8.80 2.07; C 3.46 7.08 1.14; H 2.85 7.09 2.05"}}, {"copies": 12, "per_nm²": 11.2, "each_further_copy_eV": {"rev-vdW-DF2": 2.56, "r²SCAN+rVV10": 2.67, "optB88-vdW": 2.61, "RPBE": 3.18, "range": "0.62 eV, 23% of their mean size (0.11 eV without RPBE)", "signs": "agree"}, "mean_of_all_copies_eV": {"rev-vdW-DF2": 2.46, "r²SCAN+rVV10": 2.56, "optB88-vdW": 2.48, "RPBE": 3.0}, "in_rev-vdW-DF2": {"copies_by_their_bonds": {"C to 1 N and 3 Ti": 12}, "bonds_to_the_slab_Å": {"C–N": "1.43", "C–Ti": "2.01 to 2.46"}, "to_the_nearest_other_copy_Å": "2.99", "mean_bader_charge_e": -0.24, "work_function_eV": 3.81, "largest_move_of_a_slab_atom_Å": 0.22, "the_last_copy's_wavenumbers_cm-1": "311 544 597 760 1069 3029", "structure_Å": "C 0.10 2.22 1.17; H -0.51 2.01 2.06; C 0.93 8.86 1.18; H 0.32 8.65 2.06; C 8.40 3.88 1.17; H 7.78 3.67 2.06; C 5.91 5.54 1.18; H 5.29 5.33 2.06; C 2.59 0.56 1.17; H 1.98 0.35 2.06; C -1.30 6.75 1.17; H -1.25 6.10 2.06; C 3.68 3.43 1.17; H 3.72 2.78 2.06; C 1.19 5.09 1.17; H 1.24 4.44 2.06; C 6.17 1.77 1.17; H 6.21 1.12 2.06; C 4.51 10.07 1.17; H 4.55 9.42 2.06; C 3.42 7.20 1.17; H 2.81 6.99 2.06; C -3.78 8.41 1.18; H -3.74 7.76 2.06"}}], "denser_layers": "With 13 copies PET-MAD's relaxations left no such layer: two copies came within bonding distance (32 starts). DFT didn't try that count. So the last row is where the search ended, and a real layer may saturate before or after it.", "whether_the_methods_agree_on_further_copies": {"margin_eV": 0.05, "on_each_member's_sign": {"agree": 6, "disagree": 0}, "on_each_pair's_order": {"agree": 8, "disagree": 0, "too_close_to_tell": 7}}, "doubts": ["Some of these results are doubtful; see the notes after them."], "notes_on_the_results": {"doubts": ["With 1, 4, 6, 8, 10, 12 in the cell, the vibrating copy is bonded to a light atom of the slab, which is held still. By the reduced mass that can put the bond's stretch a quarter or more too low."]}, "run_times": ["a search for a fragment's layers with the learned potential PET-MAD (124 atoms): 1,748 s on 16 vCPUs (AMD EPYC).", "anneals by molecular dynamics, and relaxations with a learned potential, and not DFT, 6 runs (98 to 120 atoms): 83 to 127 s each on one shared H100.", "relaxations with a learned potential, and not DFT, 6 runs (98 to 120 atoms): 1 to 3 s each on one shared H100.", "rev-vdW-DF2 relaxation of a slab in our DFT code, 22 runs (96 to 120 atoms): 53 to 398 s each on 16 vCPUs (AMD EPYC, Intel Xeon).", "rev-vdW-DF2 single point on a slab in our DFT code, with a search for lower electronic states, 8 runs (96 to 120 atoms): 50 to 560 s each on 16 vCPUs (AMD EPYC, Intel Xeon).", "r²SCAN+rVV10 single point on a slab in our DFT code, with a search for lower electronic states, 7 runs (96 to 120 atoms): 131 to 455 s each on 16 vCPUs (AMD EPYC, Intel Xeon).", "optB88-vdW single point on a slab in our DFT code, with a search for lower electronic states, 7 runs (96 to 120 atoms): 60 to 202 s each on 16 vCPUs (AMD EPYC, Intel Xeon).", "RPBE single point on a slab in our DFT code, with a search for lower electronic states, 7 runs (96 to 120 atoms): 47 to 110 s each on 16 vCPUs (AMD EPYC, Intel Xeon).", "rev-vdW-DF2 force constants of an adsorbate by finite differences in our DFT code, 6 runs (98 to 120 atoms): 148 to 378 s each on 16 vCPUs (AMD EPYC, Intel Xeon)."]}